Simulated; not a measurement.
{"material": "monolayer PtS₂ on MoSi₂(110)", "family": "contacts to monolayer semiconductors", "design": {"channel": "PtS2", "contact": "MoSi2", "face": null}, "system": "monolayer PtS₂ on MoSi₂(110)", "channel": "PtS₂", "contact": "MoSi₂", "contact_structure": "C11b", "contact_face": "(110)", "method": "One unstrained sheet on a slab of the contact, relaxed in r²SCAN+rVV10 by our DFT code, with 0.1 eV of Gaussian smearing, from a structure that the learned potential PET-MAD had chosen and relaxed. The Fermi level and the electrostatic potential are from r²SCAN+rVV10 single points in our DFT code. The work of separation is from r²SCAN+rVV10 single points on the whole and its two parts, in our DFT code. The free sheet's HSE06 band edges, from our DFT code, with corrections for spin–orbit coupling and the k-mesh from r²SCAN+rVV10 in VASP 6.6.1 (our patched build), are placed by the electrostatic potential at the sheet's innermost atoms. The values are the cells' weighted mean. The sheet can shift the work function even of this contact's underside, so that is taken from a single point on each bare slab, with the contact's atoms left in place, in r²SCAN+rVV10 in our DFT code. The change in the vacuum level is counted from that bare underside too, so it includes any change that the sheet makes by moving the contact's top atoms.", "check_against_measurements": {"summary": "Against published spectra of 18 monolayers on clean conductors (such as those of Bruix et al.), hole barriers were 0.20 eV off (root mean square, and 0.64 at worst), and the change from one channel to another 0.13 eV off, while three monolayer transistors' electron barriers (Xing et al. and Liu et al.) were 0.16 to 0.63 eV under the calculated ones. The change from one contact to another is much less sure: in those spectra it was 0.23 eV off, no better than predicting no change (0.20), and in devices, mostly of thicker flakes that were calculated as one sheet, it was 0.34 eV off against 0.42, a gain that rests on one laboratory's series, with only 5 of 14 large calculated changes measured at half their size or more. One more measured contact gave no result, as its relaxation didn't settle. A later comparison, with one spectrum each of MoSSe, WSSe, PtTe₂, phosphorene, arsenene and PbI₂ (such as that of Sakano et al.), was worse: their hole barriers were 0.38 eV off (0.73 for phosphorene), and a change of channel 0.41 eV, against 0.73 for predicting none. Beyond those, only the dichalcogenides of Mo and W, PtSe₂, InSe and GaSe were compared. The other properties, the metallic compounds and most of the other contacts weren't.", "properties": {"electron barrier": {"bar": "missed, with an error of 0.23 eV in a change of contact in spectra, against 0.20 for predicting no change, though it met the bar in devices and, over all the spectra, for a change of channel", "least_change_taken_as_resolved": "0.45 eV"}, "hole barrier": {"bar": "missed, with an error of 0.23 eV in a change of contact in spectra, against 0.20 for predicting no change, though it met the bar in devices and, over all the spectra, for a change of channel", "least_change_taken_as_resolved": "0.45 eV"}}, "failed": {"a barrier's change between two contacts, against spectra": "an error in a change of 0.23 eV, against a bar of 0.40 and 0.20 for predicting no change, though it beat that against devices"}}, "limits": "This is an ideal, clean and static contact to an undoped sheet, unlike a metal that is evaporated straight onto one. The free sheet's edges are moved rigidly, which leaves out the contact's screening of the gap and the mixing of their states. Barriers read from transistors can be far lower. Only pure Fe, Co and Ni have spin, and no charge density wave is looked for, though a contact's free top layer can relax into one. A thin slab's work function and the change in its vacuum level swing with its thickness, and the sheet can settle differently on each slab. Here the two slabs' changes are 0.03 eV apart (0.7% of the work function).", "caution": "Some of these results are doubtful; see the notes after them.", "definitions": "The electron barrier is the sheet's conduction edge less the Fermi level, and the hole barrier the Fermi level less its valence edge. The spacing is between the two facing planes of atoms. The work of separation parts the two without letting either relax.", "free_sheet": {"structure": "1T", "lattice_A": [3.523, 3.523], "ionisation_energy_eV": 6.964, "electron_affinity_eV": 4.313}, "values": {"electron_barrier_eV": 1.029, "hole_barrier_eV": 1.621, "work_function_of_slab_underside_eV": 4.255, "vacuum_level_change_on_adding_sheet_eV": 0.984, "rigid_work_of_separation_J_per_m2": 1.249, "spacing_between_outer_planes_A": 2.405}, "cells": [{"contact_thickness": "4 planes", "contact_strains": [0.0336, 0.0311], "area_A2": 75.25, "weight": 0.5, "values": {"electron_barrier_eV": 1.042, "hole_barrier_eV": 1.608, "work_function_of_slab_underside_eV": 4.279, "vacuum_level_change_on_adding_sheet_eV": 0.97, "rigid_work_of_separation_J_per_m2": 1.238, "spacing_between_outer_planes_A": 2.397}, "largest_force_eV_per_A": 0.026, "structure_from_learned_potential": {"cell_A": [[-1.762, 9.154, 0.0], [-7.047, -6.103, 0.0], [0.0, 0.0, 25.692]], "symbols": ["Pt", "S", "S", "Pt", "S", "S", "Pt", "S", "S", "Pt", "S", "S", "Pt", "S", "S", "Pt", "S", "S", "Pt", "S", "S", "Mo", "Mo", "Mo", "Mo", "Si", "Si", "Si", "Si", "Si", "Si", "Si", "Si", "Mo", "Mo", "Mo", "Mo", "Si", "Si", "Si", "Si", "Si", "Si", "Si", "Si", "Mo", "Mo", "Mo", "Mo", "Si", "Si", "Si", "Si", "Si", "Si", "Si", "Si", "Mo", "Mo", "Mo", "Mo", "Si", "Si", "Si", "Si", "Si", "Si", "Si", "Si"], "positions_A": [[-11.481, -1.543, 17.312], [-11.508, 0.444, 18.678], [-9.699, -0.44, 16.208], [-13.265, 1.504, 17.4], [-13.368, 3.562, 18.653], [-11.502, 2.546, 16.24], [-9.751, 1.552, 17.458], [-9.704, 3.629, 18.692], [-8.139, 2.627, 16.042], [-11.536, 4.571, 17.45], [-11.566, 6.605, 18.691], [-9.834, 5.612, 16.197], [-6.262, 1.504, 17.281], [-6.223, 3.543, 18.511], [-4.454, 2.377, 16.032], [-7.989, 4.604, 17.311], [-7.952, 6.579, 18.656], [-6.074, 5.66, 16.016], [-9.758, 7.63, 17.457], [-9.728, 9.706, 18.67], [-8.002, 8.569, 16.129], [-0.872, 4.572, 13.595], [-4.397, 1.62, 13.667], [0.066, -0.05, 13.669], [-3.596, -3.077, 13.659], [-2.704, 6.595, 13.698], [-6.179, 3.577, 13.589], [-1.746, 2.025, 13.692], [-5.232, -0.947, 13.646], [-2.618, -0.526, 13.859], [-6.205, -3.586, 13.577], [-3.463, 4.101, 13.587], [-7.029, 0.993, 13.583], [-6.166, 0.0, 11.439], [-2.642, 3.051, 11.439], [-7.047, 4.577, 11.439], [-1.762, -1.526, 11.439], [-7.938, 2.046, 11.457], [-4.414, 5.097, 11.457], [-7.057, -2.531, 11.457], [-3.533, 0.52, 11.457], [-0.871, 1.006, 11.457], [-4.394, -2.046, 11.457], [-1.752, 5.582, 11.457], [-5.275, 2.531, 11.457], [-4.404, 1.526, 9.239], [-0.881, 4.577, 9.239], [-3.523, -3.051, 9.239], [0.0, 0.0, 9.239], [-6.176, 3.571, 9.194], [-2.652, 6.623, 9.194], [-5.295, -1.006, 9.194], [-1.772, 2.046, 9.194], [-6.156, -3.571, 9.194], [-2.632, -0.52, 9.194], [-7.036, 1.006, 9.194], [-3.513, 4.057, 9.194], [-2.642, 3.051, 7.08], [-6.166, 0.0, 7.08], [-1.762, -1.526, 7.08], [-5.285, -4.577, 7.08], [-4.414, 5.097, 7.0], [-7.938, 2.046, 7.0], [-3.533, 0.52, 7.0], [-7.057, -2.531, 7.0], [-4.394, -2.046, 7.0], [-0.871, 1.006, 7.0], [-5.275, 2.531, 7.0], [-1.752, 5.582, 7.0]]}, "structure_after_dft": {"cell_A": [[-1.762, 9.154, 0.0], [-7.047, -6.103, 0.0], [0.0, 0.0, 25.692]], "symbols": ["Pt", "S", "S", "Pt", "S", "S", "Pt", "S", "S", "Pt", "S", "S", "Pt", "S", "S", "Pt", "S", "S", "Pt", "S", "S", "Mo", "Mo", "Mo", "Mo", "Si", "Si", "Si", "Si", "Si", "Si", "Si", "Si", "Mo", "Mo", "Mo", "Mo", "Si", "Si", "Si", "Si", "Si", "Si", "Si", "Si", "Mo", "Mo", "Mo", "Mo", "Si", "Si", "Si", "Si", "Si", "Si", "Si", "Si", "Mo", "Mo", "Mo", "Mo", "Si", "Si", "Si", "Si", "Si", "Si", "Si", "Si"], "positions_A": [[-11.509, -1.544, 17.272], [-11.538, 0.424, 18.637], [-9.724, -0.46, 16.121], [-13.302, 1.496, 17.364], [-13.371, 3.574, 18.614], [-11.52, 2.538, 16.219], [-9.76, 1.52, 17.419], [-9.71, 3.597, 18.666], [-8.146, 2.614, 16.028], [-11.544, 4.577, 17.424], [-11.569, 6.614, 18.638], [-9.821, 5.569, 16.151], [-6.262, 1.506, 17.252], [-6.218, 3.531, 18.482], [-4.458, 2.372, 16.009], [-8.0, 4.574, 17.298], [-7.971, 6.572, 18.604], [-6.095, 5.652, 15.99], [-9.776, 7.616, 17.402], [-9.736, 9.672, 18.606], [-8.028, 8.589, 16.021], [-0.875, 4.566, 13.597], [-4.406, 1.602, 13.668], [0.071, -0.032, 13.669], [-3.596, -3.088, 13.658], [-2.719, 6.593, 13.763], [-6.167, 3.565, 13.615], [-1.73, 2.034, 13.765], [-5.222, -0.961, 13.697], [-2.605, -0.512, 13.909], [-6.229, -3.587, 13.591], [-3.47, 4.098, 13.618], [-7.034, 1.006, 13.613], [-6.166, 0.0, 11.45], [-2.642, 3.051, 11.45], [-7.047, 4.577, 11.45], [-1.762, -1.526, 11.45], [-7.938, 2.046, 11.48], [-4.414, 5.097, 11.48], [-7.057, -2.531, 11.48], [-3.533, 0.52, 11.48], [-0.871, 1.006, 11.48], [-4.394, -2.046, 11.48], [-1.752, 5.582, 11.48], [-5.275, 2.531, 11.48], [-4.404, 1.526, 9.242], [-0.881, 4.577, 9.242], [-3.523, -3.051, 9.242], [0.0, 0.0, 9.242], [-6.176, 3.571, 9.214], [-2.652, 6.623, 9.214], [-5.295, -1.006, 9.214], [-1.772, 2.046, 9.214], [-6.156, -3.571, 9.214], [-2.632, -0.52, 9.214], [-7.036, 1.006, 9.214], [-3.513, 4.057, 9.214], [-2.642, 3.051, 7.093], [-6.166, 0.0, 7.093], [-1.762, -1.526, 7.093], [-5.285, -4.577, 7.093], [-4.414, 5.097, 7.018], [-7.938, 2.046, 7.018], [-3.533, 0.52, 7.018], [-7.057, -2.531, 7.018], [-4.394, -2.046, 7.018], [-0.871, 1.006, 7.018], [-5.275, 2.531, 7.018], [-1.752, 5.582, 7.018]]}}, {"contact_thickness": "5 planes", "contact_strains": [0.0336, 0.0311], "area_A2": 75.25, "weight": 0.5, "values": {"electron_barrier_eV": 1.016, "hole_barrier_eV": 1.635, "work_function_of_slab_underside_eV": 4.23, "vacuum_level_change_on_adding_sheet_eV": 0.998, "rigid_work_of_separation_J_per_m2": 1.26, "spacing_between_outer_planes_A": 2.413}, "largest_force_eV_per_A": 0.029, "structure_from_learned_potential": {"cell_A": [[-1.762, 9.154, 0.0], [-7.047, -6.103, 0.0], [0.0, 0.0, 27.938]], "symbols": ["Pt", "S", "S", "Pt", "S", "S", "Pt", "S", "S", "Pt", "S", "S", "Pt", "S", "S", "Pt", "S", "S", "Pt", "S", "S", "Mo", "Mo", "Mo", "Mo", "Si", "Si", "Si", "Si", "Si", "Si", "Si", "Si", "Mo", "Mo", "Mo", "Mo", "Si", "Si", "Si", "Si", "Si", "Si", "Si", "Si", "Mo", "Mo", "Mo", "Mo", "Si", "Si", "Si", "Si", "Si", "Si", "Si", "Si", "Mo", "Mo", "Mo", "Mo", "Si", "Si", "Si", "Si", "Si", "Si", "Si", "Si", "Mo", "Mo", "Mo", "Mo", "Si", "Si", "Si", "Si", "Si", "Si", "Si", "Si"], "positions_A": [[-5.37, -3.068, 19.526], [-5.332, -1.026, 20.753], [-3.565, -2.196, 18.274], [-7.1, 0.031, 19.553], [-7.066, 2.007, 20.897], [-5.186, 1.089, 18.258], [-3.545, -0.011, 19.551], [-3.57, 1.973, 20.923], [-1.762, 1.096, 18.448], [-5.328, 3.034, 19.647], [-5.429, 5.093, 20.9], [-3.566, 4.076, 18.488], [-0.059, 0.008, 19.694], [-0.028, 2.081, 20.913], [1.703, 0.946, 18.376], [-1.813, 3.083, 19.703], [-1.766, 5.16, 20.938], [-0.203, 4.156, 18.284], [-3.6, 6.102, 19.694], [-3.629, 8.138, 20.929], [-1.898, 7.14, 18.437], [-0.813, 4.528, 15.907], [-4.476, 1.501, 15.897], [0.008, -0.007, 15.83], [-3.515, -2.957, 15.904], [-2.626, 6.601, 15.94], [-6.115, 3.63, 15.899], [-1.823, 2.016, 15.952], [-5.297, -1.0, 15.836], [-2.582, -0.474, 15.834], [-6.15, -3.586, 15.833], [-3.496, 4.049, 16.109], [-7.087, 0.993, 15.825], [-6.166, 0.0, 13.679], [-2.642, 3.051, 13.679], [-7.047, 4.577, 13.679], [-1.762, -1.526, 13.679], [-7.938, 2.046, 13.696], [-4.414, 5.097, 13.696], [-7.057, -2.531, 13.696], [-3.533, 0.52, 13.696], [-0.871, 1.006, 13.696], [-4.394, -2.046, 13.696], [-1.752, 5.582, 13.696], [-5.275, 2.531, 13.696], [-4.404, 1.526, 11.456], [-0.881, 4.577, 11.456], [-3.523, -3.051, 11.456], [0.0, 0.0, 11.456], [-6.176, 3.571, 11.449], [-2.652, 6.623, 11.449], [-5.295, -1.006, 11.449], [-1.772, 2.046, 11.449], [-6.156, -3.571, 11.449], [-2.632, -0.52, 11.449], [-7.036, 1.006, 11.449], [-3.513, 4.057, 11.449], [-2.642, 3.051, 9.243], [-6.166, 0.0, 9.243], [-1.762, -1.526, 9.243], [-5.285, -4.577, 9.243], [-4.414, 5.097, 9.2], [-7.938, 2.046, 9.2], [-3.533, 0.52, 9.2], [-7.057, -2.531, 9.2], [-4.394, -2.046, 9.2], [-0.871, 1.006, 9.2], [-5.275, 2.531, 9.2], [-1.752, 5.582, 9.2], [-0.881, 4.577, 7.084], [-4.404, 1.526, 7.084], [0.0, 0.0, 7.084], [-3.523, -3.051, 7.084], [-2.652, 6.623, 7.0], [-6.176, 3.571, 7.0], [-1.772, 2.046, 7.0], [-5.295, -1.006, 7.0], [-2.632, -0.52, 7.0], [-6.156, -3.571, 7.0], [-3.513, 4.057, 7.0], [-7.036, 1.006, 7.0]]}, "structure_after_dft": {"cell_A": [[-1.762, 9.154, 0.0], [-7.047, -6.103, 0.0], [0.0, 0.0, 27.938]], "symbols": ["Pt", "S", "S", "Pt", "S", "S", "Pt", "S", "S", "Pt", "S", "S", "Pt", "S", "S", "Pt", "S", "S", "Pt", "S", "S", "Mo", "Mo", "Mo", "Mo", "Si", "Si", "Si", "Si", "Si", "Si", "Si", "Si", "Mo", "Mo", "Mo", "Mo", "Si", "Si", "Si", "Si", "Si", "Si", "Si", "Si", "Mo", "Mo", "Mo", "Mo", "Si", "Si", "Si", "Si", "Si", "Si", "Si", "Si", "Mo", "Mo", "Mo", "Mo", "Si", "Si", "Si", "Si", "Si", "Si", "Si", "Si", "Mo", "Mo", "Mo", "Mo", "Si", "Si", "Si", "Si", "Si", "Si", "Si", "Si"], "positions_A": [[-5.351, -3.06, 19.504], [-5.311, -1.032, 20.722], [-3.556, -2.201, 18.245], [-7.092, 0.011, 19.541], [-7.062, 2.0, 20.865], [-5.191, 1.091, 18.235], [-3.556, -0.009, 19.51], [-3.577, 1.955, 20.884], [-1.763, 1.073, 18.371], [-5.342, 3.031, 19.626], [-5.407, 5.116, 20.869], [-3.57, 4.073, 18.461], [-0.058, -0.001, 19.663], [-0.024, 2.063, 20.861], [1.7, 0.962, 18.314], [-1.805, 3.056, 19.661], [-1.757, 5.132, 20.904], [-0.199, 4.154, 18.264], [-3.591, 6.115, 19.662], [-3.621, 8.146, 20.882], [-1.861, 7.117, 18.398], [-0.808, 4.547, 15.904], [-4.478, 1.487, 15.895], [0.003, -0.014, 15.824], [-3.526, -2.974, 15.902], [-2.617, 6.61, 15.983], [-6.124, 3.618, 15.938], [-1.84, 2.02, 16.002], [-5.286, -1.011, 15.848], [-2.59, -0.481, 15.849], [-6.155, -3.583, 15.852], [-3.49, 4.058, 16.146], [-7.109, 0.991, 15.828], [-6.166, 0.0, 13.684], [-2.642, 3.051, 13.684], [-7.047, 4.577, 13.684], [-1.762, -1.526, 13.684], [-7.938, 2.046, 13.712], [-4.414, 5.097, 13.712], [-7.057, -2.531, 13.712], [-3.533, 0.52, 13.712], [-0.871, 1.006, 13.712], [-4.394, -2.046, 13.712], [-1.752, 5.582, 13.712], [-5.275, 2.531, 13.712], [-4.404, 1.526, 11.462], [-0.881, 4.577, 11.462], [-3.523, -3.051, 11.462], [0.0, 0.0, 11.462], [-6.176, 3.571, 11.466], [-2.652, 6.623, 11.466], [-5.295, -1.006, 11.466], [-1.772, 2.046, 11.466], [-6.156, -3.571, 11.466], [-2.632, -0.52, 11.466], [-7.036, 1.006, 11.466], [-3.513, 4.057, 11.466], [-2.642, 3.051, 9.24], [-6.166, 0.0, 9.24], [-1.762, -1.526, 9.24], [-5.285, -4.577, 9.24], [-4.414, 5.097, 9.212], [-7.938, 2.046, 9.212], [-3.533, 0.52, 9.212], [-7.057, -2.531, 9.212], [-4.394, -2.046, 9.212], [-0.871, 1.006, 9.212], [-5.275, 2.531, 9.212], [-1.752, 5.582, 9.212], [-0.881, 4.577, 7.096], [-4.404, 1.526, 7.096], [0.0, 0.0, 7.096], [-3.523, -3.051, 7.096], [-2.652, 6.623, 7.014], [-6.176, 3.571, 7.014], [-1.772, 2.046, 7.014], [-5.295, -1.006, 7.014], [-2.632, -0.52, 7.014], [-6.156, -3.571, 7.014], [-3.513, 4.057, 7.014], [-7.036, 1.006, 7.014]]}}], "notes_on_the_results": {"notes": ["the sheet is chemically bound, by over 1 J/m², so mixed states may lie in its gap, and the barriers only say where the free sheet's edges would lie"]}, "run_times": ["starting structure from the learned potential PET-MAD, 2 runs (69 to 81 atoms): 62 to 78 s each on 16 vCPUs (AMD EPYC).", "r²SCAN+rVV10 relaxation in our DFT code, 2 runs (69 to 81 atoms): 146 to 247 s each on 16 vCPUs (AMD EPYC, Intel Xeon).", "r²SCAN+rVV10 single point in our DFT code, 2 runs (69 to 81 atoms): 82 to 88 s each on 60 vCPUs (AMD EPYC, Intel Xeon).", "r²SCAN+rVV10 single points on the whole and its two parts in our DFT code, 2 runs (69 to 81 atoms): 89 to 166 s each on 16 vCPUs (AMD EPYC, Intel Xeon).", "single point in r²SCAN+rVV10, in our DFT code, 2 runs (48 to 60 atoms): 46 to 58 s each on 16 vCPUs (AMD EPYC)."]}